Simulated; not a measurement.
{"formula": "C10H4N2S4", "space_group": "P2_1/c", "property": "spin–orbit splittings at the band edges", "method": {"name": "r²SCAN with spin–orbit coupling", "program": "dft", "known_error": "In our tests on 11 semiconductors with no atom heavier than tellurium, r²SCAN's split-off energies were typically 5% under the measured ones (in Carrier and Wei, arXiv:cond-mat/0403409), while its gaps are usually too narrow, and its spin splittings have had only one test against measurement (Sakano et al., arXiv:1205.3005)."}, "notes": ["The bands, and so the gap, were made self-consistent with spin–orbit coupling, with no atom moved.", "The crystal has an inversion, which with time reversal keeps every level twofold, so no band's spins are split.", "Coordinates of k are in the reciprocal axes of the conventional cell.", "The remaining notes are on the crystal's structure and ground state.", "In a crystal of molecules, the gap in r²SCAN+rVV10 was typically 35 to 45% narrower than by G₀W₀ in our tests."], "values": {"r²SCAN_gap_without_the_coupling_eV": 2.44, "r²SCAN_gap_with_the_coupling_eV": 2.44, "valence_top_at": "near k = (0.08, 0, 0.08)", "conduction_bottom_at": "Γ", "valence_spin_splitting_meV": 0, "valence_spin_splitting_coefficient_α_eV_Å": 0, "conduction_spin_splitting_meV": 0, "conduction_spin_splitting_coefficient_α_eV_Å": 0}, "structure": {"cell": {"a": 3.842, "b": 16.675, "c": 9.162, "beta": 113.4}, "sites": [["C", "4e", 0.0949, 0.0255, 0.0674], ["C", "4e", 0.1562, 0.013, 0.2247], ["C", "4e", 0.3331, 0.0782, 0.3242], ["C", "4e", 0.3909, 0.2006, 0.7214], ["C", "4e", 0.4077, 0.1402, 0.2421], ["H", "4e", 0.066, 0.5408, 0.7663], ["H", "4e", 0.3992, 0.0809, 0.4504], ["N", "4e", 0.2157, 0.1463, 0.65], ["S", "4e", 0.2685, 0.1182, 0.0429], ["S", "4e", 0.3287, 0.7255, 0.1685]], "relaxed_in": "r²SCAN+rVV10", "starting_structure": "a measured one from the Crystallography Open Database"}, "ground_state": {"method": "r²SCAN+rVV10", "program": "dft", "energy_above_hull_meV_per_atom": 367, "magnetic_order": "none"}, "notes_on_the_results": {"notes": ["Without the coupling, neither edge is a threefold level that lies clear of the other bands, so no split-off energy is given.", "The remaining notes are on the crystal's structure and ground state.", "Its volume ends 5% smaller than in the measured structure from which it began. The calculation leaves out thermal and zero-point expansion."]}, "run_times": {"this_property": ["r²SCAN single point (40 atoms, 16 k-points): 14 s on 4 vCPUs (AMD EPYC).", "r²SCAN single point (40 atoms, 80 k-points): 12 s on 16 vCPUs (AMD EPYC).", "r²SCAN single point with band energies, 2 runs (40 atoms, 16 k-points): 5 s (bands at 6 k-points) and 13 s (bands at 40 k-points) on 16 vCPUs (AMD EPYC).", "r²SCAN+SOC single point with band energies (40 atoms, 16 k-points, with a search for the band edges over many further k-points): 19 s on 16 vCPUs (AMD EPYC).", "Together these used 14 vCPU-minutes."]}}